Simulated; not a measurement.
{"formula": "Np2H2IBr3", "space_group": "P3m1", "property": "effective masses", "method": {"name": "r²SCAN+rVV10 without spin–orbit coupling or phonons, as the bare bands' conductivity masses, averaged over each edge's carriers at 300 K", "program": "The DFT code and BoltzTraP2 26.3.1"}, "notes": ["A carrier's mass is the harmonic mean over directions.", "The distance to the next band is the least at one k-point, among the states within 0.1 eV of the edge.", "The masses are averaged over magnetic domains.", "A density-of-states mass is that of one band with both spins which would hold as many carriers.", "The moments are held in their order, which a real crystal may have lost at 300 K. Another order, even of nearly the same energy, can halve or double a heavy mass.", "Values are capped at 50 mₑ. A heavier mass is only rough, and the interpolation's noise can make it far too light.", "The magnetic cell is 4 times as large as the crystal's primitive cell. That folds the bands, so the next band can be the same one, brought from another wavevector.", "In reality an actinide's 5f bands are much changed by spin–orbit coupling and by correlation, which are left out, so the figures for any edge that is made of them are only a rough guide.", "The remaining notes are on the crystal's structure and ground state.", "A partly filled 5f shell has several states in r²SCAN, and a calculation can end in one that is up to 0.1 eV per atom above the lowest, with another gap and another ranking of the magnetic orders.", "The ground state's moments on neptunium are the spins alone, without the orbital moments that spin–orbit coupling brings. The real moments on neptunium, and their order, may be quite different, or they may vanish.", "r²SCAN puts the filled 5f levels of neptunium too high and the empty ones too low, so the real gap may be much wider than r²SCAN's, as it was by 1.5 to 2 eV in our tests of three dioxides.", "With spin–orbit coupling a gap in r²SCAN+rVV10 is usually too narrow, so it needn't be nearer the real one than the gap without.", "r²SCAN+rVV10 can choose the wrong magnetic order, or give one to a crystal that really has none."], "caution": "Some of these results are doubtful; see the notes after them.", "values": {"electron_mass_mₑ": 28, "electron_masses_by_direction_mₑ": {"in the ab plane": 18, "along c": "over 50"}, "electron_density_of_states_mass_mₑ": 16, "effective_density_of_conduction_states_at_300_K_per_cm3": 1.6e+21, "distance_to_the_next_conduction_band_of_its_spin_eV": 0.0, "distance_to_the_conduction_bottom_of_the_other_spin_eV": 0.0, "hole_mass_mₑ": "over 50", "hole_masses_by_direction_mₑ": {"in the ab plane": "over 50", "along c": "over 50"}, "hole_density_of_states_mass_mₑ": 20, "effective_density_of_valence_states_at_300_K_per_cm3": 2.2e+21, "distance_to_the_next_valence_band_of_its_spin_eV": 0.0, "distance_to_the_valence_top_of_the_other_spin_eV": 0.0}, "structure": {"cell": {"a": 3.995, "c": 14.386}, "sites": [["Np", "1a", 0, 0, 0], ["Np", "1a", 0, 0, 0.4839], ["H", "1b", "1/3", "2/3", 0.4838], ["H", "1c", "2/3", "1/3", 0.9959], ["I", "1b", "1/3", "2/3", 0.8472], ["Br", "1b", "1/3", "2/3", 0.1341], ["Br", "1c", "2/3", "1/3", 0.3489], ["Br", "1c", "2/3", "1/3", 0.6185]], "relaxed_in": "r²SCAN+rVV10", "starting_structure": "a calculated one from the Open Quantum Materials Database"}, "ground_state": {"method": "r²SCAN+rVV10", "program": "dft", "energy_above_hull_meV_per_atom": 0, "magnetic_order": "ferrimagnetic"}, "notes_on_the_results": {"notes": ["Electrons: 18.4 mₑ in the ab plane and 3300 along c, with a harmonic mean of 27.6. Their density-of-states mass, that of one band with both spins which would hold as many carriers as all their valleys do, is 15.9 mₑ. At the edge's own wavevector, the next band of its spin lies 0.02 eV higher. Among the states within 0.1 eV of the edge, that vertical distance falls to zero. The other spin's edge lies at about the same level.", "Holes: 62 mₑ in the ab plane and 5200 along c, with a harmonic mean of 93. Their density-of-states mass, that of one band with both spins which would hold as many carriers as all their valleys do, is 19.7 mₑ. At the edge's own wavevector, the next band of its spin lies 0.01 eV lower. Among the states within 0.1 eV of the edge, that vertical distance falls to zero. The other spin's edge lies at about the same level.", "HSE06 puts a band edge in another valley, so the masses may differ from these.", "The gap of these bands, 1.68 eV, is well under HSE06's, 3.21, so their edges may be other states than the real ones, or have other shapes.", "The remaining notes are on the crystal's structure and ground state.", "Its opposed Np moments are equal, as in an antiferromagnet, and it counts as ferrimagnetic only because the cell that was calculated lacks the symmetry that relates their sites in the structure that is given.", "In its magnetic order, a distortion shifts atoms by up to 0.09 Å, which is averaged out in the structure that is given.", "The ground state's band edges weren't searched for again with spin–orbit coupling, so its gap with that may be too wide."], "on_the_method": {"known_error": "We have no test on magnets or on bands as narrow as its electrons' and holes', whose masses depend strongly on the functional, and whose real carriers often hop as small polarons."}}, "run_times": {"this_property": ["r²SCAN+rVV10 single point with band energies, 7 runs (32 atoms, 48 k-points, spin-polarised): from 41 min (bands at 25 k-points) to 2.3 h (bands at 160 k-points) on 16 vCPUs (Intel Xeon), summing to 8.9 h.", "BoltzTraP2, band interpolation and Boltzmann transport (32 atoms, 56 bands, 63 irreducible k-points): 8 s on 4 vCPUs (Intel Xeon).", "Together these used 143 vCPU-hours."]}}